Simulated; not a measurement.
{"formula": "La2CrSbO7", "space_group": "Imma", "property": "lattice thermal conductivity", "of": {"temperature_K": 300}, "method": {"name": "the phonons' Boltzmann equation with three-phonon, four-phonon and isotope scattering but none by spins, and wave-like tunnelling between branches, on forces from r²SCAN+U", "program": "The DFT code, phono3py 4.13 and FourPhonon 1.3, with our own scripts for the force constants", "known_error": "In our test of r²SCAN near 300 K on 44 crystals that are bonded in three dimensions, it lay typically 13% above single crystals' measured values and 50% above polycrystals', and one in ten was off by a factor of 2. None of those was a metal or a magnet, or held hydrogen."}, "notes": ["The crystal is taken as perfectly ordered, and any mixing of its elements on one kind of site, as in a solid solution, would usually lower the conductivity, and greatly if their masses differ widely.", "The conductivity is a mean over directions, for the perfect lattice as it is at 0 K, whether or not that survives to this temperature.", "The force constants were fitted to the forces in 64 randomly displaced supercells, with Born charges found by perturbation theory with PBEsol+U, on the crystal as relaxed in that, with a U of 2.8 eV on Cr.", "The forces are those of the ferromagnetic state that was calculated, at 0 K. Heat that the spins carry is left out, and so is their scattering of phonons. That scattering would lower the lattice's part, above all where the spins are disordered. In our test at 300 K, MnF₂, MnO and MnTe, and NiO and Fe₂O₃ with a U, came out at 0.7 to 1.4 times their measured conductivities, but Cr₂O₃ at 3.4 times.", "The strongest bonds set the cubic forces' share, which says little of a loosely held atom.", "The carriers' medians are weighted by the heat that each mode carries, and that of the free path needn't be the product of the other two. These medians follow whichever modes still carry the heat, so more scattering can raise them.", "Branches are counted from the lowest at each wavevector.", "The phonons' mesh has 250 wavevectors, and a listed mode's share of the heat is that of all its equivalent wavevectors together. The modes nearest Γ also stand for the longer waves that the mesh misses, so their shares, and those of the lowest frequencies, depend on the mesh.", "Tunnelling between branches is in the conductivity, and is left out of the shares of the heat and of the medians.", "An element's sites are numbered in the order in which the structure lists them.", "The heat capacity and the diffusivity too are the vibrations' alone.", "Wavevectors q are in the reciprocal axes of the conventional cell.", "The values leave out spin–orbit coupling.", "The remaining notes are on the crystal's structure and ground state.", "In our tests on oxides, the gap in r²SCAN with a U missed measured ones by 0.5 eV on average, and was about as often too wide as too narrow.", "r²SCAN+U can choose the wrong magnetic order, or give one to a crystal that really has none."], "caution": "The crystal's structure or ground state is in some doubt; see the notes after the results.", "structure": {"cell": {"a": 7.464, "b": 7.478, "c": 10.488}, "sites": [["La", "4a", 0, 0, 0], ["La", "4c", 0.25, 0.25, 0.25], ["Cr", "4d", 0.25, 0.25, 0.75], ["Sb", "4b", 0, 0, 0.5], ["O", "4e", 0, 0.25, 0.1276], ["O", "4e", 0, 0.25, 0.4263], ["O", "4e", 0, 0.25, 0.8315], ["O", "16j", 0.1956, 0.0454, 0.6248]], "relaxed_in": "r²SCAN+U (U = 1 eV on Cr)", "starting_structure": "a guess, made by putting other elements into another crystal's structure, and relaxing or resizing it with learned potentials"}, "values": {"conductivity_W_per_m_K": 4.3, "conductivity_by_axis_W_per_m_K": {"a": 3.9, "b": 4.5, "c": 4.4}, "isotopically_pure_conductivity_W_per_m_K": 4.3, "conductivity_in_100_nm_grains_W_per_m_K": 3.0, "conductivity_by_axis_within_one_100_nm_grain_W_per_m_K": {"a": 2.9, "b": 3.3, "c": 2.8}, "frequency_below_which_heat_is_carried_in_100_nm_grains_cm-1": {"50%": 74, "90%": 241}, "percent_of_heat_by_the_lowest_three_branches_in_100_nm_grains": 41, "lattice_thermal_diffusivity_mm2_per_s": 1.7, "isochoric_heat_capacity_MJ_per_m3_K": 2.45, "heat_carriers": {"median_free_path_nm": 32, "median_speed_km_per_s": 3.2, "median_lifetime_ps": 8.9, "percent_of_heat_capacity_that_carries_half_the_heat": 0.55}, "frequency_below_which_heat_is_carried_cm-1": {"50%": 60, "90%": 201}, "percent_of_heat_by_frequency_cm-1": {"0 to 50": 33, "50 to 100": 43, "100 to 150": 9, "150 to 200": 5, "200 to 250": 4, "250 to 300": 2, "over 300": 5}, "percent_of_heat_by_branch": {"1": 8, "2": 23, "3": 14, "4": 18, "5": 10, "6": 4, "7 to 66": 24}, "modes_that_carry_the_most_heat": [{"branch": 4, "at": "q = (0, 0, 1/5)", "equivalent_wavevectors": 2, "frequency_cm-1": 41, "speed_km_per_s": 6.3, "lifetime_ps": 46, "percent_of_heat": 7.1}, {"branch": 4, "at": "q = (0, 1/5, 0)", "equivalent_wavevectors": 2, "frequency_cm-1": 60, "speed_km_per_s": 6.4, "lifetime_ps": 18, "percent_of_heat": 4.6}, {"branch": 2, "at": "q = (0, 1/5, 1/5)", "equivalent_wavevectors": 4, "frequency_cm-1": 38, "speed_km_per_s": 3.3, "lifetime_ps": 38, "percent_of_heat": 3.9}, {"branch": 2, "at": "q = (0, 0, 1/5)", "equivalent_wavevectors": 2, "frequency_cm-1": 25, "speed_km_per_s": 3.8, "lifetime_ps": 67, "percent_of_heat": 3.7}, {"branch": 5, "at": "q = (1/5, 1/5, 0)", "equivalent_wavevectors": 4, "frequency_cm-1": 80, "speed_km_per_s": 5.7, "lifetime_ps": 11, "percent_of_heat": 3.5}, {"branch": 4, "at": "q = (1/5, 0, 0)", "equivalent_wavevectors": 2, "frequency_cm-1": 60, "speed_km_per_s": 6.4, "lifetime_ps": 13, "percent_of_heat": 3.3}, {"branch": 5, "at": "q = (1/5, 0, 1/5)", "equivalent_wavevectors": 4, "frequency_cm-1": 74, "speed_km_per_s": 6.2, "lifetime_ps": 7.8, "percent_of_heat": 2.9}, {"branch": 2, "at": "q = (1/5, 0, 1/5)", "equivalent_wavevectors": 4, "frequency_cm-1": 38, "speed_km_per_s": 3.2, "lifetime_ps": 27, "percent_of_heat": 2.7}], "heat_capacity_weighted_anharmonic_linewidth_percent_of_frequency": 2.5, "cubic_forces_at_classical_thermal_displacements_percent_of_harmonic": 14, "four_phonon_percent_of_heat_carrying_phonons_scattering": 12, "tunnelling_percent_of_conductivity": 10}, "ground_state": {"method": "r²SCAN+U", "program": "dft", "energy_above_hull_meV_per_atom": 30, "magnetic_order": "ferromagnetic", "kind_of_order_is_decided_in_this_method": false}, "notes_on_the_results": {"notes": ["The conductivity would be 14% higher without four-phonon scattering, and unchanged in the relaxation-time approximation.", "Our own correction for the longest sound waves, which phono3py's mesh samples poorly, gives 16% of the conductivity.", "The grains' walls are taken to scatter every phonon. The conductivity in grains includes 0.45 W/(m K) of tunnelling, which was calculated again with the walls' scattering added to the modes' widths. The values by axis within one grain include tunnelling.", "Tunnelling isn't calculated again for the mean values without four-phonon scattering and with one isotope of each element, but is held at 0.44 W/(m K).", "By the fitted force constants, the lowest optical mode at Γ is 27 cm⁻¹, with 98% of its kinetic energy on La (79% on La1 and 19% on La2); and the lowest mode of the waves that double the cell, at q = (1/2, 0, 1/2), is 35 cm⁻¹, with 99% of its kinetic energy on La (90% on La1). Under 40 cm⁻¹ the fit can be off by tens of cm⁻¹, and can hide a weak instability. A mode can be low because its atoms are heavy, so these shares needn't show which atom is held most loosely.", "A separate calculation of its harmonic spectrum, by frozen waves, found no imaginary mode at its own wavevectors.", "The remaining notes are on the crystal's structure and ground state.", "The magnetic order is undecided, since the lowest states are too close to rank with confidence.", "The gap depends on the order: in r²SCAN+U and on the same k-points, another state, with opposed spins and no net moment, has a gap that is 0.15 eV wider."]}, "run_times": {"this_property": ["Drawing of randomly displaced supercells: 3 s on 4 vCPUs (AMD EPYC).", "r²SCAN+U single point, 68 runs (spin-polarised): from 31 s (66 atoms, 9 k-points) to 2.1 min (110 atoms, 12 k-points) on 16 vCPUs, summing to 65 min.", "PBEsol+U single point, 2 runs (22 atoms, spin-polarised): 13 s (3×3×3 k-mesh) and 31 s (5×5×5 k-mesh) on 4 vCPUs (AMD EPYC).", "PBEsol+U relaxation (22 atoms, 3×3×3 k-mesh, spin-polarised, 6 steps): 14 s on 16 vCPUs (AMD EPYC).", "PBEsol+U single point with band energies, 2 runs (22 atoms, 5×5×5 k-mesh, spin-polarised): 20 s (bands at 23 k-points) and 24 s (bands at 55 k-points) on 16 vCPUs (AMD EPYC).", "PBEsol+U DFPT permittivity and Born charges with their ground state (22 atoms, 4×4×4 k-mesh, further k-points of its own for the field's response, spin-polarised): 63 s on 16 vCPUs (AMD EPYC).", "phono3py and FourPhonon, phonon Boltzmann transport with three-phonon scattering and randomly sampled four-phonon processes, after a fit of force constants to given forces (22 atoms, 250 three-phonon q-points): 5.8 min on 16 vCPUs (AMD EPYC).", "Together these used 20 vCPU-hours."]}}